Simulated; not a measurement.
{"material": "amorphous Zn₇₆In₁₆Sn₈ oxide", "family": "amorphous oxide semiconductors", "design": {"base": "Zn", "second": "Sn", "second_percent": 8, "third": "In", "third_percent": 16, "fourth": null, "fourth_percent": 0}, "nominal_atomic_percent": {"In": 7.41, "O": 53.7, "Sn": 3.7, "Zn": 35.19}, "method": "One cell of this glass, which learned potentials quenched from the melt and DFT then relaxed. One cell's values scatter about the glass's. Springs kept the hot anions from pairing. So fast a quench leaves more disorder than a real glass has, and the composition may really crystallise or unmix. VASP then calculated the cells in r²SCAN+rVV10 at one k-point, without spin. A cell counts as relaxed if no force is over 0.15 eV/Å. A learned potential proposes how the ions follow a strain or a field, and directions in which it slides are pinned. That can leave one cell's modulus a fifth too high. The moduli are Voigt's averages, an upper bound. Neighbours are counted within 1.32 times the cation's usual distance to its three nearest anions, and their means are over the cations. The mean bond length averages each kind of bond's median. The formation energy is from the elements' crystals and molecules, whose runs had their own cutoff and k-meshes, with no correction. The electrons' responses are plain r²SCAN's. The spectrum is of independent electrons on a finer mesh, with the empty bands raised by HSE06's shift. Tauc's line is fitted where α is 30,000 to 200,000 per cm, and no gap is given where it ends well below the cells' lowest transitions. The index is at 633 nm, from ε∞ in a finite field, with that spectrum's dispersion.", "check_against_measurements": {"summary": "Against measurements on dense films and bulk glasses of oxides and oxynitrides, this method's mean error, and its root-mean-square error in a change, were: density 1% low and 5% (45 cases); Young's modulus 18% low and 21% (29 cases); index 1% high and 3% (34 cases); dielectric constant κ 3% low and 37% (76 cases); Tauc gap 13% low and 23% (31 cases, and 1 with no value). Over amorphous materials of all sorts, they were 1% high and 2% for 50 bond lengths, and 1% high and 13% for 53 coordination numbers. No formation energy or thermal conductivity was compared.", "properties": {"density": {"bar": "met", "least_change_taken_as_resolved": "12%"}, "Young's modulus": {"bar": "missed, with an error in a change of 21% (23% among films), against a bar of 11% and 64% for predicting no change", "least_change_taken_as_resolved": "26%"}, "refractive index": {"bar": "missed, with an error in a change of 4.1% among films, against a bar of 3.5% and 19% for predicting no change", "least_change_taken_as_resolved": "7%"}, "dielectric constant κ": {"bar": "missed, with an error in a change of 37% (45% among films), against a bar of 15% and 90% for predicting no change", "least_change_taken_as_resolved": "57%"}, "mean bond length": {"bar": "missed, with an error in a change of 2.7% among films, against a bar of 2% and 22% for predicting no change", "least_change_taken_as_resolved": "4%"}, "mean coordination number": {"bar": "missed, with an error in a change of 13% (15% among films), against a bar of 10% and 69% for predicting no change", "least_change_taken_as_resolved": "17%"}}}, "atoms_in_the_cell": {"In": 6, "O": 51, "Sn": 4, "Zn": 34}, "density_g_per_cm3": 5.744, "youngs_modulus_gpa": 89.572, "mean_coordination": 4.432, "mean_bond_length_angstrom": 2.015, "formation_energy_ev_per_atom": -1.573, "bulk_modulus_gpa": 92.502, "shear_modulus_gpa": 33.457, "failures": [], "structure_from_the_learned_potential": {"cubic_cell_side_angstrom": 10.718, "positions_angstrom": {"In": [[7.484, 9.58, 1.335], [5.174, 0.041, 3.867], [5.093, 9.531, 9.377], [3.021, 8.829, 6.981], [7.602, 10.514, 6.772], [4.113, 4.845, 6.952]], "O": [[6.365, 8.439, 0.009], [9.195, 10.023, 0.27], [9.383, 2.428, 9.322], [9.287, 10.275, 8.062], [6.465, 9.095, 7.834], [3.746, 1.013, 2.502], [10.114, 7.632, 5.764], [3.901, 10.484, 0.134], [6.959, 3.973, 9.367], [8.921, 4.658, 6.659], [1.604, 1.818, 8.833], [1.464, 6.609, 1.077], [4.551, 2.661, 7.832], [4.056, 7.119, 6.299], [3.642, 10.475, 8.103], [8.777, 2.417, 1.293], [9.126, 5.331, 0.802], [3.246, 4.959, 8.795], [5.99, 4.412, 6.065], [9.077, 7.324, 8.74], [10.709, 2.215, 6.127], [2.871, 4.315, 5.366], [7.404, 7.125, 5.588], [2.911, 1.589, 5.515], [1.231, 1.013, 0.673], [7.698, 4.763, 3.353], [8.973, 10.144, 5.075], [5.754, 2.397, 3.959], [10.107, 6.929, 2.902], [1.037, 9.23, 10.06], [8.429, 2.362, 4.384], [3.572, 2.64, 0.306], [6.383, 0.746, 9.949], [7.604, 1.878, 7.261], [4.725, 8.971, 2.654], [4.928, 6.298, 3.585], [3.606, 9.647, 4.981], [0.926, 3.647, 1.032], [5.998, 3.09, 1.259], [1.451, 9.7, 2.584], [6.509, 0.495, 2.169], [3.547, 7.936, 9.108], [4.813, 6.046, 0.677], [2.089, 7.003, 4.06], [1.013, 1.644, 3.601], [3.229, 3.79, 2.745], [1.337, 10.048, 6.375], [7.497, 8.009, 2.707], [6.092, 6.359, 8.285], [5.883, 0.418, 5.762], [0.166, 4.582, 3.892]], "Sn": [[0.112, 5.267, 1.817], [5.109, 1.332, 0.795], [7.397, 2.737, 2.659], [2.131, 2.258, 1.946]], "Zn": [[9.924, 1.157, 4.569], [4.459, 4.31, 1.206], [5.447, 7.333, 1.893], [8.568, 8.235, 4.414], [8.311, 3.729, 10.644], [8.218, 6.307, 2.185], [2.021, 0.043, 4.482], [1.444, 1.23, 7.042], [6.428, 5.664, 4.603], [0.266, 10.107, 1.065], [0.125, 2.344, 10.47], [2.11, 7.592, 10.3], [8.939, 6.636, 6.955], [4.293, 1.044, 6.795], [7.304, 7.525, 9.298], [9.385, 2.818, 7.43], [3.979, 2.893, 4.436], [3.155, 5.442, 3.757], [10.275, 9.439, 6.498], [4.561, 6.198, 9.527], [6.247, 2.355, 8.711], [3.217, 9.821, 1.828], [2.232, 0.16, 9.674], [7.145, 4.783, 7.683], [1.28, 3.186, 4.986], [3.927, 7.859, 4.306], [1.162, 7.847, 2.575], [9.968, 8.893, 9.34], [8.521, 0.721, 9.675], [9.092, 4.215, 4.749], [0.349, 6.407, 4.706], [6.684, 2.494, 5.668], [5.905, 7.571, 6.739], [3.061, 3.062, 9.129]]}}, "structure_relaxed_by_dft": {"cubic_cell_side_angstrom": 10.671, "positions_angstrom": {"In": [[7.358, 9.488, 1.409], [5.184, 0.037, 3.909], [5.09, 9.486, 9.372], [3.055, 8.779, 6.938], [7.671, 10.505, 6.866], [4.107, 4.889, 6.847]], "O": [[6.31, 8.299, 0.068], [9.07, 10.02, 0.348], [9.374, 2.521, 9.366], [9.461, 10.226, 7.897], [6.542, 9.064, 7.925], [3.661, 0.99, 2.506], [10.137, 7.511, 5.731], [3.877, 10.407, 0.151], [6.873, 3.989, 9.371], [8.89, 4.616, 6.663], [1.719, 1.806, 8.696], [1.442, 6.533, 0.983], [4.592, 2.701, 7.746], [4.125, 7.099, 6.227], [3.672, 10.438, 8.07], [8.538, 2.387, 1.272], [9.073, 5.36, 0.793], [3.153, 4.989, 8.656], [5.986, 4.415, 6.024], [9.111, 7.279, 8.75], [10.624, 2.18, 6.103], [2.817, 4.315, 5.325], [7.421, 7.087, 5.615], [2.871, 1.547, 5.483], [1.181, 0.974, 0.554], [7.679, 4.74, 3.346], [8.939, 10.086, 5.051], [5.654, 2.339, 4.013], [10.119, 6.873, 2.86], [1.033, 9.155, 10.028], [8.341, 2.356, 4.375], [3.486, 2.611, 0.262], [6.333, 0.788, 10.018], [7.567, 1.904, 7.281], [4.767, 8.937, 2.606], [4.942, 6.216, 3.497], [3.647, 9.598, 4.946], [0.849, 3.579, 0.937], [5.828, 3.124, 1.342], [1.409, 9.657, 2.572], [6.459, 0.521, 2.206], [3.529, 7.918, 8.985], [4.467, 6.06, 0.632], [2.157, 6.996, 3.945], [0.927, 1.582, 3.569], [3.083, 3.719, 2.709], [1.397, 9.944, 6.302], [7.502, 7.978, 2.78], [6.083, 6.347, 8.27], [5.922, 0.354, 5.809], [0.173, 4.523, 3.85]], "Sn": [[0.129, 5.21, 1.771], [5.005, 1.342, 0.849], [7.241, 2.761, 2.717], [2.001, 2.192, 1.906]], "Zn": [[9.829, 1.123, 4.544], [4.275, 4.297, 1.152], [5.347, 7.251, 1.794], [8.56, 8.207, 4.448], [8.325, 3.865, 10.546], [8.216, 6.308, 2.226], [2.011, 10.649, 4.421], [1.405, 1.157, 6.943], [6.43, 5.685, 4.594], [0.217, 10.067, 1.047], [0.433, 2.401, 10.05], [2.096, 7.483, 10.165], [8.987, 6.568, 6.972], [4.298, 1.057, 6.761], [7.333, 7.488, 9.283], [9.338, 2.779, 7.452], [3.872, 2.857, 4.378], [3.153, 5.391, 3.677], [10.295, 9.309, 6.41], [4.533, 6.166, 9.426], [6.234, 2.331, 8.719], [3.192, 9.741, 1.844], [2.237, 0.08, 9.601], [7.112, 4.764, 7.655], [1.246, 3.144, 4.951], [3.996, 7.815, 4.251], [1.185, 7.799, 2.455], [9.893, 8.96, 9.277], [8.403, 1.139, 10.398], [9.065, 4.187, 4.755], [0.451, 6.361, 4.632], [6.632, 2.483, 5.696], [5.951, 7.603, 6.749], [3.151, 3.097, 9.038]]}}, "run_times": ["melt and quench on the learned potential PET-MAD-S 1.6 (with VASP's single points, to correct its pressure), 6 runs (95 to 104 atoms): 2,239 to 4,252 s each on 16 vCPUs (AMD EPYC, Intel Xeon).", "r²SCAN+rVV10 relaxation in VASP, 6 runs (95 to 104 atoms): 774 to 3,074 s each on 16 vCPUs (AMD EPYC, Intel Xeon).", "r²SCAN response to a field in VASP, 4 runs (95 to 104 atoms): 2,116 to 4,198 s each on 16 vCPUs (AMD EPYC, Intel Xeon).", "r²SCAN+rVV10 force constants in VASP, 4 runs (95 to 104 atoms): 1,522 to 2,304 s each on 16 vCPUs (AMD EPYC, Intel Xeon).", "r²SCAN+rVV10 elastic constants in VASP, 6 runs (95 to 104 atoms): 2,285 to 4,534 s each on 16 vCPUs (AMD EPYC, Intel Xeon).", "HSE06 levels in VASP, 4 runs (95 to 104 atoms): 188 to 767 s each on 16 vCPUs (AMD EPYC, Intel Xeon).", "r²SCAN optical spectrum in VASP, 4 runs (95 to 104 atoms): 1,524 to 2,725 s each on 16 vCPUs (AMD EPYC, Intel Xeon).", "r²SCAN response to a field in VASP (again, by damped steps, as the Born charges had missed their sum rule) (102 atoms): 6,814 s on 16 vCPUs (AMD EPYC)."]}